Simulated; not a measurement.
{"formula": "KOs2O6", "space_group": "Fd-3m", "property": "relaxed structure and ground state", "method": {"name": "LAK", "program": "VASP 6.6.1", "in_general": "The crystal is relaxed with density functional theory in VASP, a plane-wave PAW code, using LAK, a meta-GGA functional, with spin. DFT starts from a learned potential's guess (PET-MAD or PET-OMat) where that lies near the starting structure, and from the starting structure too where the guess goes far. A few collinear magnetic orders are tried wherever a moment survives, and the relaxation keeps the starting symmetry unless such an order lowers it. All this is at 0 K, for perfectly ordered crystals, without zero-point energy, spin–orbit coupling, a Hubbard U or long-range dispersion forces. VASP gives the energies, forces and stresses, and our own optimiser moves the atoms and the cell, with the stress corrected for the finite cutoff.", "caveats": ["The ground state's runs didn't search the filling of the open d or f shell, so a state of lower energy, perhaps with a gap, may have been missed."]}, "caution": "Some of these results are doubtful; see the notes after them.", "structure": {"origin_choice": 2, "cell": {"a": 10.16}, "sites": [["K", "8a", 0.125, 0.125, 0.125], ["Os", "16d", 0.5, 0.5, 0.5], ["O", "48f", 0.4315, 0.125, 0.125]], "relaxed_in": "LAK", "starting_structure": "a measured one from the Crystallography Open Database", "before_relaxation": {"space_group": "Fd-3m", "origin_choice": 2, "cell": {"a": 10.086}, "sites": [["K", "8a", 0.125, 0.125, 0.125], ["Os", "16d", 0.5, 0.5, 0.5], ["O", "48f", 0.436, 0.125, 0.125]]}}, "values": {"volume_Å3_per_atom": 14.57, "density_g_per_cm3": 6.53, "formation_energy_eV_per_atom": -1.42, "band_gap_eV": 0.0, "magnetic_order": "antiferromagnetic", "net_spin_moment_μB_per_formula_unit": 0.0, "largest_atomic_spin_moment_μB": 1.06}, "measured": ["Measured at an unlisted temperature: a = 10.086 Å (Journal of Solid State Chemistry 179, 336, 2006; COD 1529026). The relaxed volume is 2.2% larger. In the measured cell, the relaxed fractional coordinates put every atom within 0.05 Å of its measured place."], "notes_on_the_results": {"notes": ["Relaxed KOs₂O₆: space group Fd-3m, 18 atoms in the primitive cell, 14.57 Å³ per atom, 6.53 g/cm³", "Neighbours: K has 18 O (6 at 3.11 and 12 at 3.64 Å). Os has 6 O at 1.93 Å [OsO₆ octahedron]. O has 2 Os at 1.93 Å (138° apart) and 3 K (1 at 3.11 and 2 at 3.64 Å). The shortest Os–Os distance is 3.59 Å.", "Formation energy: −1.420 eV per atom, from bcc K (space group Im-3m), hcp Os (space group P6_3/mmc) and O₂ molecules.", "Magnetism: undecided, since the states that were compared may fill their orbitals differently. The results here are for the one that ends lowest, which is antiferromagnetic, with no net moment. Spins are opposed in 2/3 of the Os–Os pairs at 3.59 Å. The spins form alternating (100) layers, 2.5 Å apart. The moments within atomic spheres, whose radii are about 0.4 of each atom's shortest bond and so grow with it, are Os ±1.06 μB.", "This is the lowest state found from six collinear starts. On the structure relaxed from parallel spins, rougher runs with fewer k-points give the states these energies in meV per Os, by the share of Os–Os pairs that are opposed: this order (2/3 at 3.59 Å and 2/3 at 6.23 Å), −51; half at 3.59 Å and half at 6.23 Å, −39; 1/3 at 3.59 Å and 2/3 at 6.23 Å, −33; 2/3 at 3.59 Å and 1/3 at 6.23 Å, −14.0; parallel, 0. With each relaxed and with the full k-points, this state lies 52 meV per Os below parallel spins. The list leaves out the state without moments, which lies at +310.", "This order drops a symmetry axis through the Os ions, whose partly filled d level can then take a filling of its orbitals that parallel spins may have missed. So its difference from parallel spins may not be a coupling of the spins and isn't counted as one, and the order is in doubt.", "This order strains the crystal by up to 0.2% and shifts atoms by up to 0.02 Å, which is averaged out in the structure above.", "Band gap (LAK): none, as the valence and conduction bands overlap, by at least 0.26 eV. The density of states at the Fermi level, averaged over about 0.1 eV, is 0.29 per eV per atom."], "on_the_method": {"caveats": ["This order drops a symmetry axis through the Os ions, whose partly filled d level can then take a filling of its orbitals that parallel spins may have missed. So its difference from parallel spins may not be a coupling of the spins and isn't counted as one, and the order is in doubt."]}}, "run_times": {"this_calculation": ["VASP, LAK single point, 6 runs (18 atoms, light settings): from 3.5 min (4×4×4 k-mesh) to 15 min (4×4×4 k-mesh, spin-polarised) on 4 vCPUs (AMD EPYC), summing to 58 min.", "VASP, LAK single point, 6 runs (spin-polarised): from 7.7 min (36 atoms, 32 k-points, light settings) to 28 min (36 atoms, 96 k-points) on 16 vCPUs, summing to 76 min.", "The learned potential PET-OMat, finite-difference Hessian to precondition DFT's relaxation, 4 runs: from 10 s (18 atoms) to 13 s (36 atoms) on 4 vCPUs (AMD EPYC), summing to 46 s.", "VASP, LAK relaxation, 4 runs (spin-polarised): from 13 min (18 atoms, 5×5×5 k-mesh, 4 steps) to 62 min (36 atoms, 36 k-points, 6 steps) on 16 vCPUs (AMD EPYC), summing to 2.0 h.", "VASP, LAK single point with band energies (18 atoms, 200 k-points, bands at 406 k-points, spin-polarised): 58 min on 16 vCPUs (Intel Xeon).", "Together these used 72 vCPU-hours."]}}